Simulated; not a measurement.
{"formula": "Cs2I4O11", "space_group": "P2_1/c", "property": "point defect", "of": {"defect": "S on O's site", "site": ["O", "4e", 0.3975, 0.0349, 0.6078]}, "method": {"name": "HSE06 supercell at one k-point, with the atoms held where r²SCAN left them after a search in PBEsol, and corrected for its size", "program": "VASP 6.6.1, with our DFT code for the band gap and the permittivities, and pydefect 0.10.1 for the correction"}, "notes": ["The remaining notes are on the crystal's structure and ground state.", "The gap in r²SCAN is typically 20 to 30% too narrow, by our tests."], "caution": "Some of these results are doubtful; see the notes after them.", "structure": {"cell": {"a": 12.818, "b": 7.474, "c": 16.241, "beta": 121.85}, "sites": [["Cs", "4e", 0.1247, 0.2459, 0.0606], ["Cs", "4e", 0.37, 0.2474, 0.4288], ["I", "4e", 0.009, 0.5166, 0.2343], ["I", "4e", 0.2324, 0.7207, 0.731], ["I", "4e", 0.27, 0.7232, 0.4953], ["I", "4e", 0.4929, 0.037, 0.738], ["O", "4e", 0.0613, 0.7455, 0.7202], ["O", "4e", 0.0776, 0.5317, 0.8936], ["O", "4e", 0.1074, 0.1147, 0.2501], ["O", "4e", 0.1583, 0.6781, 0.6033], ["O", "4e", 0.1635, 0.548, 0.4208], ["O", "4e", 0.2371, 0.5387, 0.2347], ["O", "4e", 0.3286, 0.7066, 0.9201], ["O", "4e", 0.3867, 0.1142, 0.2433], ["O", "4e", 0.3975, 0.0349, 0.6078], ["O", "4e", 0.3979, 0.5791, 0.5774], ["O", "4e", 0.4109, 0.7452, 0.7521]], "relaxed_in": "r²SCAN", "starting_structure": "a measured one from the Crystallography Open Database"}, "values": {"host_band_gap_eV": 4.33, "stable_charges": null, "transition_levels": [{"charges": "+4/+2", "above_valence_band_eV": 1.16, "below_conduction_band_eV": 3.17}, {"charges": "+2/0", "above_valence_band_eV": 1.42, "below_conduction_band_eV": 2.91}, {"charges": "0/-2", "above_valence_band_eV": null, "below_conduction_band_eV": null}]}, "ground_state": {"method": "r²SCAN", "program": "our DFT code", "energy_above_hull_meV_per_atom": 0, "magnetic_order": "none"}, "notes_on_the_results": {"notes": ["Charges from +4 to −2 were calculated, in a supercell of 136 atoms whose images lie 14.8 Å apart. There, at one mean-value k-point, away from Γ, VASP relaxed 27 defect structures with PBEsol, and then, with r²SCAN, the best at each charge that the defect held. A relaxation stops, often at its first step in the second functional, once it is predicted to gain under 4 meV more in the first or 8 meV in the second, and that gain is counted. One that runs out of steps may have up to 50 meV left. The size correction (after Kumagai and Oba) uses a static permittivity of 9 to 34 by axis. Of three sites it is on the one that is lowest at a charge of 0, by 0.09 and 0.47 eV in PBEsol. Its other charges were started only there, and on another site its levels may differ. Of the eleven sites that O has, only three were calculated.", "VASP then ran HSE06 on seven of the defect's structures and on the perfect cell, with the atoms held. Those are the states that were stable in r²SCAN or might become so, and the hybrid hasn't tested any other charge. The valence-band top is the perfect cell's highest level, moved by r²SCAN's step from its k-point to the true top, and the gap of 4.3 eV is HSE06's by our DFT code. These values leave out spin–orbit coupling, which narrows the ground state's gap by 0.07 eV.", "The study in r²SCAN has these doubts. At a charge of −2, but for the move of the conduction-band bottom to HSE06's, electrons are bound hardly more deeply than in the perfect crystal, if at all, and may lie on the host. So that charge isn't counted. Whether a charge more negative than 0 is stable isn't known, since that turns on an energy that this method can't give. The hybrid ran only on its structures, so a level beside a charge of −2 isn't settled here either.", "As the Fermi level rises through the gap, the defect's charge seems to go from +4 to +2, then 0, then −2. (+4/+2) lies 1.16 eV above the valence-band top and 3.17 eV below the conduction-band bottom. It takes more than one electron at once, but there the charge +3 lies 0.07 eV higher, so near that a negative U isn't shown. (+2/0) lies 1.42 eV above the valence-band top and 2.91 eV below the conduction-band bottom. It takes more than one electron at once (negative U), and there the charge +1 lies 0.56 eV higher. (0/−2) isn't settled, and came out 2.73 eV above the valence-band top and 1.60 eV below the conduction-band bottom. It takes more than one electron at once (negative U), and there the charge −1 lies 0.25 eV higher.", "Counting from the valence-band top, the study from r²SCAN's energies, in the same gap, has (+4/+2) at 1.19 eV; (+2/0) at 1.40 eV; (0/−2) at 2.78 eV. Not all of that study's levels are settled.", "At a charge of 0, it has 1 I at 2.25 Å, where O had 1 I at 1.80 Å, and lies 0.3 Å off the site. At a charge of −2, it has 1 I at 2.30 Å, where O had 1 I at 1.80 Å, and lies 0.4 Å off the site, and 2 O atoms have moved 0.7 to 0.9 Å off their sites. At a charge of +2, it has 1 O at 1.65 Å, where O had 1 I at 1.80 Å (of which 1 I is now 2.91 Å away), and lies 1.1 Å off the site, and 2 O atoms have moved 0.7 to 0.9 Å towards the defect's site. At a charge of +4, with two unpaired electrons and 92% of the atoms' spin on one S and one O, it has 1 O at 1.48 Å, where O had 1 I at 1.80 Å (of which 1 I is now 3.29 Å away), and lies 1.4 Å off the site, and one I atom has moved 1.1 Å away from the defect's site.", "At a charge of +3, HSE06 leaves a force of 1.1 eV/Å, net of any in the perfect cell, on an atom of a localised state that misses being stable by 0.07 eV, so that state might gain up to some tenths of an eV by relaxing.", "No charge more positive than +4 was calculated, though it may reach one, so a level may be missing. Each charge's spin was chosen at a k-point that splits degenerate levels, and in PBEsol unless another came close there, so a higher one may be the true one. An electron that might trap itself beside it wasn't sought. Only the nearest neighbours are listed, so longer bonds may be left out.", "HSE06 often makes so wide a gap too narrow, by a few tenths of an eV or, in the widest, by over 2 eV, so levels may lie further from one edge or both than is given, and one just inside the true gap may be missed."], "on_the_method": {"known_error": "This sort of defect wasn't checked systematically, but donors' levels deeper than 0.1 eV were 0.3 eV from measured ones on average, and anion vacancies' 0.5 eV."}}, "run_times": {"this_property": ["Our DFT code, r²SCAN single point (68 atoms, 12 k-points): 31 s on 16 vCPUs (Intel Xeon).", "Our DFT code, HSE06 single point with band energies (68 atoms, 4 k-points, bands at 2 k-points): 6.9 min on 32 vCPUs (Intel Xeon).", "Our DFT code, r²SCAN single point with band energies (68 atoms, 16 k-points, bands at 4 k-points): 35 s on 16 vCPUs (Intel Xeon).", "Our DFT code, r²SCAN DFPT Γ-point phonons, permittivity and Born charges with their ground state (68 atoms, 12 k-points, further k-points of its own for the field's response): 17 min on 16 vCPUs (Intel Xeon).", "pydefect, finite-size charge corrections, 32 runs: 2 to 4 s each on 4 vCPUs (AMD EPYC), summing to 94 s.", "Its runs, timed or not, include those on the perfect crystal, and the semilocal search for the defect's structures."]}}